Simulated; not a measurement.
{"formula": "CaMgCdCl6", "space_group": "P-31c", "property": "Bader charges", "method": {"name": "r²SCAN+rVV10, with Bader's analysis of the density", "program": "our DFT code", "known_error": "In our tests on over 100 crystals, our DFT code's and VASP's mean charges of an element differed by 0.01 e in the median, and by about 0.3 e at most, in perchlorates, where our DFT code's match a calculation with all the electrons."}, "notes": ["A Bader charge is not an oxidation state: in a salt it's usually smaller, and in an alloy it also counts how the atoms share the space.", "Our own script averages the atoms' charges, and gives any maximum of the density on a bond between two like atoms of a non-metal or metalloid to those atoms.", "The remaining notes are on the crystal's structure and ground state.", "The gap of a halide in r²SCAN+rVV10 is typically 25 to 35% too narrow, by our tests."], "structure": {"cell": {"a": 6.501, "c": 11.916}, "sites": [["Ca", "2b", 0, 0, 0], ["Mg", "2c", "1/3", "2/3", 0.25], ["Cd", "2d", "2/3", "1/3", 0.25], ["Cl", "12i", 0.0143, 0.3564, 0.1293]], "relaxed_in": "r²SCAN+rVV10", "starting_structure": "a calculated one from the Alexandria database"}, "values": {"mean_charges_e": {"Ca": 1.62, "Mg": 1.74, "Cd": 1.24, "Cl": -0.77}, "mean_basin_volumes_Å3": {"Ca": 13.4, "Mg": 5.5, "Cd": 15.6, "Cl": 30.6}}, "ground_state": {"method": "r²SCAN+rVV10", "program": "our DFT code", "energy_above_hull_meV_per_atom": 12, "magnetic_order": "none"}, "run_times": {"this_property": ["Our DFT code, r²SCAN+rVV10 single point with Bader charges (18 atoms, 144 k-points): 21 s on 16 vCPUs (Intel Xeon)."]}}